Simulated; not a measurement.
{"formula": "La4Rh3Ga", "space_group": "Pmm2", "property": "optical response and colour of a metal", "method": {"name": "r²SCAN", "program": "dft", "known_error": "In our tests on 21 metals, its reflectance near 633 nm missed the measured one by 4 percentage points in the median, but by 19 to 28 in copper, TiN and AuAl₂, and in an earlier test by 38 in VN."}, "notes": ["The spectrum is that of independent particles, without local fields or spin–orbit coupling. The free electrons' damping isn't calculated, but taken as 0.1 eV. The transitions between bands are smeared by 0.1 eV, and their lifetimes, which would smooth peaks and dips, are left out.", "A reflectance is a flat surface's at normal incidence, and the colour is that of its mirror reflection in daylight. They and ε are means over polarisations. The film is free-standing and has that mean ε, and the sunlight is AM1.5G. The sphere is far smaller than the wavelength, and a value for a range is a mean over photon energy.", "r²SCAN misplaces the f levels of La, so the transitions from or to them are unreliable.", "The lowest plasmon is taken as the first energy at which ε₁ rises through zero with an ε₂ under 2, or under 5 if that zero is sharp. The strongest peak of energy loss can lie far higher. Over 8 eV ε₁ often grazes zero, so the plasmon can be many eV wide, and another zero could have counted. Its energy hasn't been tested against measurement."], "structure": {"cell": {"a": 4.035, "b": 4.487, "c": 10.932}, "sites": [["La", "1a", 0, 0, 0], ["La", "1b", 0, 0.5, 0.2962], ["La", "1c", 0.5, 0, 0.509], ["La", "1d", 0.5, 0.5, 0.7717], ["Rh", "1a", 0, 0, 0.7387], ["Rh", "1b", 0, 0.5, 0.5486], ["Rh", "1c", 0.5, 0, 0.2063], ["Ga", "1d", 0.5, 0.5, 0.0813]], "relaxed_in": "r²SCAN", "starting_structure": "a calculated one from the Alexandria database"}, "values": {"unscreened_plasma_energy_of_free_electrons_eV": 3.01, "least_unscreened_plasma_energy_over_polarisations_eV": 2.28, "polarisation_of_plasmon_and_onset": "along b", "lowest_plasmon_eV": 11.14, "interband_onset_eV": null, "reflectance_percent": {"450 nm": 52, "550 nm": 55, "633 nm": 54, "650 nm": 54}, "permittivity_at_633_nm": {"ε1": 1.8, "ε2": 23}, "interband_ε2": {"0.5 eV": 68, "0.75 eV": 48, "1 eV": 38, "1.25 eV": 28, "1.5 eV": 24, "2 eV": 23, "3 eV": 15, "5 eV": 7.2}, "colour_CIELAB": {"L*": 79, "a*": 0, "b*": 3, "C*": 3}, "sunlight_absorbed_by_an_opaque_piece_percent": 42, "daylight_through_a_10_nm_film_percent": 22, "width_of_hyperbolic_range_eV": 0.0, "absorption_of_a_small_sphere_in_water_um2_per_um3": {"400 to 700 nm": 15, "700 to 1350 nm": 5.2}, "mean_interband_ε2_from_800_to_2500_nm": 39}, "ground_state": {"method": "r²SCAN", "program": "dft", "energy_above_hull_meV_per_atom": 47, "magnetic_order": "none"}, "notes_on_the_results": {"notes": ["The free electrons' plasma energy is 3.01 eV (3.3 along a, 3.3 along b and 2.3 along c). The plasmon is given for light polarised along b, where the crystal conducts best. That polarisation's ε₁ first rises through zero at 1.70 eV, but with an ε₂ of 18 that is too damped to count as a plasmon. The lowest zero that is sharp, or has little loss, is the plasmon at 11.14 eV.", "For light polarised along b, the ε₂ of the transitions between bands is already over 1 at 0.3 eV, the lowest energy that is looked at, so no onset is given. A clear window, in which it stays under 1 just above the plasmon, is looked for only where the plasmon lies under 5 eV.", "At 633 nm, depending on the polarisation, it reflects 54% along a, 53% along b and 56% along c, a contrast of 4 points by the unrounded values.", "The absorption of a small sphere of it in water has no strong, clear peak between 0.5 and 5 eV, but rises to 74 μm² per μm³ by 5 eV. The sphere's plasmon needs ε₁ near −3.5 and a small ε₂.", "From 0.3 eV, the lowest energy that is looked at, to 1.69 eV, ε₁ is negative for one polarisation and positive for another, and that is the widest of several such stretches. But to count as hyperbolic it has to be larger in size than ε₂ in both, and no such range is 0.05 eV wide. Within that stretch it comes nearest at 0.84 eV, where ε is −0.41 + 49i along a, −28 + 52i along b and 23 + 43i along c."]}, "run_times": {"this_property": ["r²SCAN single point with independent-particle optics (8 atoms, 288 k-points, 144-point k-mesh for the optics, 176 bands, k·p interpolation between the k-points): 2.6 min on 4 vCPUs (AMD EPYC)."]}}